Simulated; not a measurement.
{"formula": "Ba21Al40", "space_group": "P31m", "property": "electric field gradients and quadrupole couplings", "method": {"name": "r²SCAN", "program": "dft", "known_error": "In our tests on 74 crystals, 83 quadrupole couplings of various elements lay typically 10% from the measured ones, and within 25% four times in five, though small ones can be far off."}, "notes": ["The gradients are for atoms at rest. Vzz is the tensor's principal value of largest size. A coupling is the size of eQVzz/h, for the isotope's tabulated quadrupole moment Q (Stone, IAEA, INDC(NDS)-0833, 2021). A site's number counts its element's sites in the structure's order."], "caution": "Some of these results are doubtful; see the notes after them.", "structure": {"cell": {"a": 10.588, "c": 17.35}, "sites": [["Ba", "1a", 0, 0, 0], ["Ba", "1a", 0, 0, 0.2161], ["Ba", "2b", "1/3", "2/3", 0.0012], ["Ba", "2b", "1/3", "2/3", 0.2173], ["Ba", "3c", 0.3218, 0, 0.7153], ["Ba", "3c", 0.328, 0, 0.3214], ["Ba", "3c", 0.3326, 0, 0.93], ["Ba", "3c", 0.6647, 0, 0.4299], ["Ba", "3c", 0.6717, 0, 0.642], ["Al", "1a", 0, 0, 0.4263], ["Al", "1a", 0, 0, 0.6278], ["Al", "1a", 0, 0, 0.7907], ["Al", "2b", "1/3", "2/3", 0.4207], ["Al", "2b", "1/3", "2/3", 0.6701], ["Al", "3c", 0.1979, 0, 0.5289], ["Al", "3c", 0.4905, 0, 0.1102], ["Al", "3c", 0.6654, 0, 0.2238], ["Al", "3c", 0.6718, 0, 0.9956], ["Al", "3c", 0.754, 0, 0.8455], ["Al", "6d", 0.1548, 0.3333, 0.112], ["Al", "6d", 0.1652, 0.5017, 0.5382], ["Al", "6d", 0.1865, 0.6652, 0.8111]], "relaxed_in": "r²SCAN", "starting_structure": "a measured one from the Crystallography Open Database"}, "values": {"sites": {"Ba1": {"Vzz_1e21_V_per_m2": 2.21, "asymmetry": 0.0, "isotope": "137Ba", "quadrupole_coupling_size_MHz": 12.6, "highest_NQR_line_MHz": 6.32}, "Ba2": {"Vzz_1e21_V_per_m2": 3.02, "asymmetry": 0.0, "isotope": "137Ba", "quadrupole_coupling_size_MHz": 17.2, "highest_NQR_line_MHz": 8.62}, "Ba3": {"Vzz_1e21_V_per_m2": 2.13, "asymmetry": 0.0, "isotope": "137Ba", "quadrupole_coupling_size_MHz": 12.1, "highest_NQR_line_MHz": 6.07}, "Ba4": {"Vzz_1e21_V_per_m2": 3.5, "asymmetry": 0.0, "isotope": "137Ba", "quadrupole_coupling_size_MHz": 20.0, "highest_NQR_line_MHz": 9.99}, "Ba5": {"Vzz_1e21_V_per_m2": -0.86, "asymmetry": 0.92, "isotope": "137Ba", "quadrupole_coupling_size_MHz": 4.92, "highest_NQR_line_MHz": 2.78}, "Ba6": {"Vzz_1e21_V_per_m2": -6.12, "asymmetry": 0.01, "isotope": "137Ba", "quadrupole_coupling_size_MHz": 35.0, "highest_NQR_line_MHz": 17.5}, "Ba7": {"Vzz_1e21_V_per_m2": 3.21, "asymmetry": 0.79, "isotope": "137Ba", "quadrupole_coupling_size_MHz": 18.3, "highest_NQR_line_MHz": 10.1}, "Ba8": {"Vzz_1e21_V_per_m2": 3.97, "asymmetry": 0.08, "isotope": "137Ba", "quadrupole_coupling_size_MHz": 22.7, "highest_NQR_line_MHz": 11.3}, "Ba9": {"Vzz_1e21_V_per_m2": 5.33, "asymmetry": 0.21, "isotope": "137Ba", "quadrupole_coupling_size_MHz": 30.4, "highest_NQR_line_MHz": 15.3}, "Al1": {"Vzz_1e21_V_per_m2": -0.48, "asymmetry": 0.0, "Vzz_axis": "along c", "isotope": "27Al", "quadrupole_coupling_size_MHz": 1.68, "highest_NQR_line_MHz": 0.505}, "Al2": {"Vzz_1e21_V_per_m2": 1.09, "asymmetry": 0.0, "Vzz_axis": "along c (towards a neighbouring Al)", "isotope": "27Al", "quadrupole_coupling_size_MHz": 3.85, "highest_NQR_line_MHz": 1.15}, "Al3": {"Vzz_1e21_V_per_m2": -0.32, "asymmetry": 0.0, "Vzz_axis": "along c (towards a neighbouring Al)", "isotope": "27Al", "quadrupole_coupling_size_MHz": 1.12, "highest_NQR_line_MHz": 0.336}, "Al4": {"Vzz_1e21_V_per_m2": -0.78, "asymmetry": 0.0, "Vzz_axis": "along c", "isotope": "27Al", "quadrupole_coupling_size_MHz": 2.76, "highest_NQR_line_MHz": 0.829}, "Al5": {"Vzz_1e21_V_per_m2": 0.37, "asymmetry": 0.0, "Vzz_axis": "along c", "isotope": "27Al", "quadrupole_coupling_size_MHz": 1.31, "highest_NQR_line_MHz": 0.392}, "Al6": {"Vzz_1e21_V_per_m2": -1.02, "asymmetry": 0.61, "Vzz_axis": "at 59° to its shortest bond (to Al)", "isotope": "27Al", "quadrupole_coupling_size_MHz": 3.62, "highest_NQR_line_MHz": 1.02}, "Al7": {"Vzz_1e21_V_per_m2": 1.11, "asymmetry": 0.91, "Vzz_axis": "at 71° to its shortest bond (to Al)", "isotope": "27Al", "quadrupole_coupling_size_MHz": 3.93, "highest_NQR_line_MHz": 1.05}, "Al8": {"Vzz_1e21_V_per_m2": -0.72, "asymmetry": 0.08, "Vzz_axis": "along c", "isotope": "27Al", "quadrupole_coupling_size_MHz": 2.54, "highest_NQR_line_MHz": 0.762}, "Al9": {"Vzz_1e21_V_per_m2": -0.95, "asymmetry": 0.97, "isotope": "27Al", "quadrupole_coupling_size_MHz": 3.37, "highest_NQR_line_MHz": 0.895}, "Al10": {"Vzz_1e21_V_per_m2": 0.65, "asymmetry": 0.59, "Vzz_axis": "towards a neighbouring Al", "isotope": "27Al", "quadrupole_coupling_size_MHz": 2.29, "highest_NQR_line_MHz": 0.648}, "Al11": {"Vzz_1e21_V_per_m2": -1.18, "asymmetry": 0.68, "Vzz_axis": "at 32° to its shortest bond (to Al)", "isotope": "27Al", "quadrupole_coupling_size_MHz": 4.17, "highest_NQR_line_MHz": 1.17}, "Al12": {"Vzz_1e21_V_per_m2": 1.62, "asymmetry": 0.63, "Vzz_axis": "at 75° to its shortest bond (to Al)", "isotope": "27Al", "quadrupole_coupling_size_MHz": 5.75, "highest_NQR_line_MHz": 1.62}, "Al13": {"Vzz_1e21_V_per_m2": -2.2, "asymmetry": 0.38, "Vzz_axis": "at right angles to c", "isotope": "27Al", "quadrupole_coupling_size_MHz": 7.81, "highest_NQR_line_MHz": 2.28}}}, "ground_state": {"method": "r²SCAN", "program": "dft", "energy_above_hull_meV_per_atom": 0, "magnetic_order": "none"}, "notes_on_the_results": {"notes": ["At Al9, a coarser mesh of k-points changes the gradient by 6%.", "By Löwdin's projections, Al11's p orbital along the axis of Vzz holds 0.77 electrons, and the two across it 0.69 each on average; Al12's p orbital along the axis of Vzz holds 0.63 electrons, and the two across it 0.74 each on average; Al13's p orbital along the axis of Vzz holds 0.79 electrons, and the two across it 0.68 each on average. These counts move charge from anions to cations, so they compare only between sites with like neighbours, and to about 0.03 electron. In our tests an imbalance of under 0.2 electron followed the gradient poorly.", "At Ba1, Ba2, Ba3, Ba4, Ba5, Ba6, Ba7, Ba8 and Ba9, a coarser mesh of k-points may change the gradient by up to a quarter, or by 0.04 × 10²¹ V/m² where it is small.", "Where the asymmetry is near 1, Vzz's sign and axis say little."]}, "run_times": {"this_property": ["r²SCAN single point with electric field gradients, 2 runs (61 atoms): 38 s (48 k-points) and 59 s (75 k-points) on 16 vCPUs (AMD EPYC).", "r²SCAN single point (61 atoms, 75 k-points): 1.9 min on 16 vCPUs (AMD EPYC).", "Together these used 56 vCPU-minutes."]}}